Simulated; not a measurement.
{"fragment": "I", "formula": "I", "covered_by": "Cl*, 7 in the cell, or 7.2 a nm²", "face": "CsCl-type RuSi(110)", "about": "Part of a network of reactions for the thermal atomic layer deposition of RuSi on itself. The slab was cut from the crystal at rev-vdW-DF2's lattice (a = 2.931 Å), and is 6.3 Å thick, with its lowest 50% of atoms held and Ru and Si outermost. In rev-vdW-DF2 it had the lowest surface energy of 8 endings of 5 low-index faces that aren't polar, each in its smallest cell, at chemical potentials midway between those of the film's equilibria with its two neighbouring solids. In rev-vdW-DF2's tests of this slab with Cl, CO and an adatom, a finer k-mesh than the energies' moved an energy of adsorption by up to 0.03 eV (1.5%), a wider cell (where the site was the same) by 0.02 eV (1.1%), and more held layers by 0.04 eV (2.2%), where the percentages are of those energies' mean size. The film is taken to be this form of the crystal, though it may grow in another, or be amorphous.", "method": "Plane-wave PAW DFT in our DFT code. rev-vdW-DF2 made the structures and vibrations, from starts that learned potentials proposed, and r²SCAN+rVV10, optB88-vdW and RPBE are single points on those structures. optB88-vdW is close kin to rev-vdW-DF2, so their agreement shows little. RPBE has no dispersion, so it binds large fragments too weakly, to the slab and to each other. A star marks what is adsorbed. Energies are electronic, with no zero-point energy unless they say so. PET-MAD ran with D3 dispersion. The slab is Ru32Si32, with its lowest 32 atoms held, in a cell of 0.97 nm² by 22.5 Å, with a dipole correction. Its k-mesh is 2×2 shifted for structures and 3×3 for energies, which are extrapolated from a Gaussian smearing of 0.2 eV. Each energy had a search for lower electronic states. rev-vdW-DF2's also tested for a magnet, and the other methods have spin only where it found one. In a bond or a structure the slab's atoms are marked (s) and the layer's (l), and z is from the slab's highest atom under the layer alone. Atoms count as bonded within 1.22 times the sum of their covalent radii plus 0.1 Å, and hollows of different stacking aren't told apart. Wavenumbers are with the slab held still, so by the reduced mass the stretch of a bond to one of its atoms is too low, by up to about half where that atom is much the lighter. The layer is held still too, so the stretch of a heavy atom's bond to one of its light atoms can be several times too low. The layer's copies are spectators, and whatever the equation names is added to them. Every structure has that same count, which stay whole on the slab but are arranged anew, and its energy is taken against the layer alone, as its own search arranged it, which needn't be the lowest way. What is added can squeeze the spectators into the rest of a small cell, which can cost more than on a wide face at this coverage. Only a metal atom that is added, bare or in a complex, may bond to spectators, and not if one of its ligands is their like. Any other bond to one counts as another species, and so as another step. Whether such a layer would form, or last at a process's temperature, isn't tested here.", "the_layer_alone_in_rev-vdW-DF2": {"copies_by_their_bonds": {"Cl to 1 Ru and 1 Si": 4, "Cl to 1 Ru": 1, "Cl to 2 Ru and 1 Si": 1, "Cl to 1 Si": 1}}, "known_errors": ["Against 9 binding energies of H, O and small molecules on Ru, Rh and Ir, derived from measurements, the mean absolute error was 0.33 eV (29% of the mean size) in rev-vdW-DF2, 0.49 (43%) in r²SCAN+rVV10, 0.33 (29%) in optB88-vdW and 0.29 (25%) in RPBE. In rev-vdW-DF2, all of them were too strong. RPBE's error is mostly that of NH₃ and two alkanes, which it binds too weakly or not at all. In rev-vdW-DF2, 7 differences between them of over 0.2 eV (0.61 on average) were 25% off, and 100% had the right sign. So rev-vdW-DF2 missed our pass mark (0.2 eV and 25%, with differences under 50% off and 85% right in sign). Trends between faces are barely tested. No measured case had a halogen, a precursor or a large ligand, or was on Mo or a compound.", "That check is of clean faces. Among spectators only two values were checked, water's binding among O on Ru and CO's barrier to burning among O on Rh (with 0.44 of a layer, against the measured 0.5), and the mean absolute error was 0.18 eV (20% of the mean size) in rev-vdW-DF2, 0.33 (37%) in r²SCAN+rVV10, 0.18 (21%) in optB88-vdW and 0.27 (30%) in RPBE. These are too few for a pass.", "A lower arrangement may exist. A fragment that is no step's reactant has seldom had such a start.", "Of 161 random states and tops on covered faces, a search twice as long from another seed found one lower by over 0.1 eV for 29 (18%), by 1.12 eV at most, and only a higher one for 25. It found one for 1 of the 2 that had none.", "In 14 random cases with no spin in the narrower cells, VASP's r²SCAN+rVV10 gave the saddles' heights over their two ends within 0.008 eV of this program's on average (1.0% of their mean size), and 0.04 eV at worst."], "search": "The learned potential PET-MAD relaxed 120 starts, and then 64 changes to the lowest. Some were set aside, as it bonded to a spectator (4 starts). Another learned potential relaxed the lowest again. DFT relaxed 5 of the proposed structures.", "reaction": "I(g) → I*", "its_energy_eV": {"covered": {"rev-vdW-DF2": -2.19, "r²SCAN+rVV10": -2.25, "optB88-vdW": -2.19, "RPBE": -1.29, "range": "0.96 eV, 48% of their mean size (0.06 eV without RPBE)", "signs": "agree"}, "clean": {"rev-vdW-DF2": -2.73, "r²SCAN+rVV10": -2.78, "optB88-vdW": -2.67, "RPBE": -2.12}}, "rise_from_the_clean_face_eV": {"rev-vdW-DF2": 0.54, "r²SCAN+rVV10": 0.53, "optB88-vdW": 0.48, "RPBE": 0.83, "range": "0.35 eV, 59% of their mean size (0.06 eV without RPBE)", "signs": "agree"}, "in_rev-vdW-DF2": {"bonded": "I to 1 Ru", "bonded_on_the_clean_face": "I to 2 Ru", "bonds_to_the_slab_Å": {"I1–Ru(s)": [2.66]}, "bader_charge_e": -0.16, "work_function_eV": {"the_layer_alone": 5.92, "with_it": 5.92}, "wavenumbers_cm-1": "36 48 132", "to_the_nearest_spectators_Å": ["I1–Cl(l) 3.70", "I1–Cl(l) 3.82", "I1–Cl(l) 3.88"], "structure_Å": "I1 0.00 0.00 2.04; Ru(s) 0.25 -0.12 -0.60; Cl(l) -3.01 2.14 1.74; Cl(l) 3.65 -0.82 1.29; Cl(l) 1.53 -3.52 1.45"}, "run_times": ["a search for a fragment's layers with the learned potential PET-MAD (80 atoms): 1,948 s on 16 vCPUs (AMD EPYC).", "anneals by molecular dynamics, and relaxations with a learned potential, and not DFT (71 atoms): 162 s on one shared H100.", "relaxations with a learned potential, and not DFT, 2 runs (71 to 72 atoms): 1 to 2 s each on one shared H100.", "rev-vdW-DF2 relaxation of a slab in our DFT code, 10 runs (71 to 72 atoms): 51 to 191 s each on 16 vCPUs (AMD EPYC, Intel Xeon).", "rev-vdW-DF2 single point on a slab in our DFT code, with a search for lower electronic states, 4 runs (71 to 72 atoms): 15 to 810 s each on 16 vCPUs (AMD EPYC, Intel Xeon).", "a search for a fragment's poses with the learned potential PET-MAD (65 atoms): 45 s on 16 vCPUs (AMD EPYC).", "a search for a fragment's poses among spectators with the learned potential PET-MAD (72 atoms): 231 s on 16 vCPUs (Intel Xeon).", "r²SCAN+rVV10 single point on a slab in our DFT code, with a search for lower electronic states, 2 runs (71 to 72 atoms): 106 to 285 s each on 16 vCPUs (AMD EPYC, Intel Xeon).", "optB88-vdW single point on a slab in our DFT code, with a search for lower electronic states, 2 runs (71 to 72 atoms): 42 to 79 s each on 16 vCPUs (AMD EPYC, Intel Xeon).", "RPBE single point on a slab in our DFT code, with a search for lower electronic states, 2 runs (71 to 72 atoms): 32 to 60 s each on 16 vCPUs (AMD EPYC, Intel Xeon).", "rev-vdW-DF2 force constants of an adsorbate by finite differences in our DFT code (72 atoms): 77 s on 16 vCPUs (Intel Xeon)."]}